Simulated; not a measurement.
{"formula": "AgMn2InTe4", "space_group": "I-42m", "property": "effective masses", "method": {"name": "r²SCAN+rVV10 without spin–orbit coupling or phonons, as the bare bands' conductivity masses, averaged over each edge's carriers at 300 K", "program": "The DFT code and BoltzTraP2 26.3.1", "known_error": "We have no test on magnets, whose masses depend strongly on the functional."}, "notes": ["A carrier's mass is the harmonic mean over directions.", "The distance to the next band is the least at one k-point, among the states within 0.1 eV of the edge.", "Spin–orbit coupling on its heavy atoms can change the masses markedly.", "The moments are held in their order, which a real crystal may have lost at 300 K. Another order, even of nearly the same energy, can halve or double a heavy mass.", "Coordinates of k are in the reciprocal axes of the conventional cell.", "The remaining notes are on the crystal's structure and ground state.", "Without a U, the gap in r²SCAN+rVV10 of a compound with moments on an open d shell can be several times too narrow.", "With spin–orbit coupling a gap in r²SCAN+rVV10 is usually too narrow, so it needn't be nearer the real one than the gap without.", "r²SCAN+rVV10 can choose the wrong magnetic order, or give one to a crystal that really has none."], "structure": {"cell": {"a": 6.384, "c": 12.572}, "sites": [["Ag", "2a", 0, 0, 0], ["Mn", "4d", 0, 0.5, 0.25], ["In", "2b", 0, 0, 0.5], ["Te", "8i", 0.2485, 0.2485, 0.1302]], "relaxed_in": "r²SCAN+rVV10", "starting_structure": "a calculated one from the Materials Project"}, "values": {"electron_mass_mₑ": 0.78, "electron_masses_by_direction_mₑ": {"in the ab plane": 1.0, "along c": 0.51}, "electron_density_of_states_mass_mₑ": 0.74, "effective_density_of_conduction_states_at_300_K_per_cm3": 1.6e+19, "conduction_bottom_at": "zone-boundary point k = (0, 0, 1)", "distance_to_the_next_conduction_band_of_its_spin_eV": 0.6, "hole_mass_mₑ": 1.6, "hole_masses_by_direction_mₑ": {"in the ab plane": 1.7, "along c": 1.5}, "hole_density_of_states_mass_mₑ": 4.1, "effective_density_of_valence_states_at_300_K_per_cm3": 2.1e+20, "valence_top_at": "Γ", "distance_to_the_next_valence_band_of_its_spin_eV": 0.0}, "ground_state": {"method": "r²SCAN+rVV10", "program": "dft", "energy_above_hull_meV_per_atom": 14, "magnetic_order": "antiferromagnetic"}, "run_times": {"this_property": ["r²SCAN+rVV10 single point with band energies, 6 runs (8 atoms, 147 k-points, spin-polarised): from 14 s (bands at 34 k-points) to 58 s (bands at 320 k-points) on 16 vCPUs (AMD EPYC), summing to 3.9 min.", "r²SCAN+rVV10 single point with band energies (8 atoms, 147 k-points, bands at 1 k-point, spin-polarised): 26 s on 4 vCPUs (AMD EPYC).", "BoltzTraP2, band interpolation and Boltzmann transport (8 atoms, 8 bands, 594 irreducible k-points): 17 s on 4 vCPUs (AMD EPYC).", "Together these used 66 vCPU-minutes."]}}